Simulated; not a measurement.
{"formula": "Fe5Pt4", "space_group": "I4/mmm", "property": "magnetic ground state among collinear orders", "method": {"name": "r²SCAN", "program": "dft", "known_error": "On metals of V to Ni other than oxides and halides in our tests, it told rightly whether a magnet has a net moment or is an antiferromagnet in 82 of 96, made strong magnets' net moments 14% too large on average, and gave moments to 13 of 22 that have no magnetic order. Its competing phases and elements may have used one too. Put on one zero, their energies agreed within 0.13 meV per atom in nine of ten, but about one magnetic run in fifty ended in another state."}, "notes": ["The moments are spins alone, and a site's is that within a sphere whose radius is about 0.4 of its atom's shortest bond.", "A label such as Fe1 counts that element's sites, in the structure's order.", "The values with spin–orbit coupling rest on a further run, with no atom moved and the spins started along c. All the others leave it out.", "Moments that are too large can reverse the polarisation's sign, as they do in iron.", "r²SCAN puts the magnetic metals Cr, Fe and Co too low in energy beside many of their compounds, so one that has been made can seem unstable, most of all where that element is among its competing phases.", "In our tests r²SCAN made most magnetic metals' net moments too large, a few by over half. A weak moment can be several times too large, and even a large one may not be real."], "caution": "Some of these results are doubtful; see the notes after them.", "structure": {"cell": {"a": 8.21, "c": 3.683}, "sites": [["Fe", "2a", 0, 0, 0], ["Fe", "8h", 0.3328, 0.3328, 0], ["Pt", "8i", 0.321, 0, 0]], "relaxed_in": "r²SCAN", "starting_structure": "a calculated one from the Alexandria database"}, "values": {"magnetic_order": "ferromagnetic", "kind_of_order_is_decided_in_this_method": true, "net_moment_μB_per_formula_unit": 16.92, "magnetisation_T": 1.59, "site_moments_μB": {"Fe1": 3.17, "Fe2": 3.2, "Pt": 0.37}, "spin_polarisation_at_fermi_level_percent": -55, "with_spin_orbit": {"sizes_of_spin_moments_μB": {"Fe": 3.19, "Pt": 0.37}, "net_spin_moment_μB_per_formula_unit": 16.88}, "without_it_on_the_same_k_points": {"sizes_of_spin_moments_μB": {"Fe": 3.2, "Pt": 0.38}, "net_spin_moment_μB_per_formula_unit": 16.95}, "list_of_orders": [{"order": "parallel spins", "energy_meV_per_magnetic_atom": 0}, {"order": "spins opposed in all of the Fe2–Fe2 pairs at 2.66 Å, none of the Fe1–Fe2 pairs at 2.68 Å and none of the Fe2–Fe2 pairs at 2.75 Å", "energy_meV_per_magnetic_atom": 115}, {"order": "spins opposed in none of the Fe2–Fe2 pairs at 2.66 Å, half of the Fe1–Fe2 pairs at 2.68 Å and all of the Fe2–Fe2 pairs at 2.75 Å", "energy_meV_per_magnetic_atom": 164}]}, "ground_state": {"method": "r²SCAN", "program": "dft", "energy_above_hull_meV_per_atom": 61}, "notes_on_the_results": {"notes": ["By their coarse meshes of k-points, the list's energies can be several meV off.", "The polarisation is averaged over about 0.1 eV, and is negative since it favours the minority spin.", "This is the lowest state found from 12 collinear starts. The list's distances and energies, per Fe, are from rougher runs with fewer k-points, on the structure relaxed from parallel spins. With the two compared states relaxed and with the full k-points, the best other state lies 96 meV per Fe higher. The list leaves out further states, from +165 up."]}}